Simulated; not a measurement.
{"step": "Ti(N(CH3)2)2Cl2* + Si* → Ti(N(CH3)2)2Cl* + SiCl*", "face": "C49-TiSi₂(021)", "about": "Part of a network of reactions for the thermal atomic layer deposition of TiSi2 on itself. The slab was cut from the crystal at rev-vdW-DF2's lattice (a = 3.537, b = 13.585, c = 3.572 Å), and is 8.6 Å thick, with its lowest 56% of atoms held and Si outermost. In rev-vdW-DF2 it had the lowest surface energy, by only 0.1%, of 34 endings of 9 low-index faces that aren't polar, each in its smallest cell, at chemical potentials midway between those of the film's equilibria with its two neighbouring solids. In rev-vdW-DF2's tests of this slab with Cl, CO and an adatom, a finer k-mesh than the energies' moved an energy of adsorption by up to 0.010 eV (0.7%), a wider cell (where the site was the same) by 0.01 eV (0.8%), and more held layers by 0.04 eV (3.3%), where the percentages are of those energies' mean size. By rev-vdW-DF2's static energies this ending would take up more Si even at the film's Si-poor limit, so a lone fragment here binds to a face that would probably be partly covered. The solid TiSi2 of a cycle's reactions is the usual form, against which this one's static energy is -0.015 eV an atom in rev-vdW-DF2. The film is taken to be this form of the crystal, though it may grow in another, or be amorphous.", "method": "Plane-wave PAW DFT in our DFT code. rev-vdW-DF2 made the structures and vibrations, from starts that learned potentials proposed, and r²SCAN+rVV10, optB88-vdW and RPBE are single points on those structures. optB88-vdW is close kin to rev-vdW-DF2, so their agreement shows little, and RPBE has no dispersion, so it binds large fragments too weakly. A star marks what is adsorbed. Each fragment is alone in its cell on a clean face, where a film that grows is crowded and rough. Energies are electronic, with no zero-point energy unless they say so. The slab is Ti42Si84, with its lowest 70 atoms held, in a cell of 1.90 nm² by 25 Å, with a dipole correction. Its k-mesh is 2×2 shifted for structures and 2×2 shifted for energies, which are extrapolated from a Gaussian smearing of 0.2 eV. Each energy had a search for lower electronic states. rev-vdW-DF2's also tested for a magnet, and the other methods have spin only where it found one. Wavenumbers are with the slab held still, so by the reduced mass the stretch of a bond to one of its atoms is too low, by up to about half where that atom is much the lighter. Reactants and products are each at their lowest found, and apart, from runs that aren't among those timed here. For a metal complex that any cycle doses, a whole silane, H2, O2, O3 and N2O, that is only among the forms in which it lands from the gas. Atoms count as bonded within 1.22 times the sum of their covalent radii plus 0.1 Å, and hollows of different stacking aren't told apart.", "search": "The learned potential PET-MAD began 18 scans and 40 guesses with the bonds half made, and refined the lowest, which it also tried at 24 other places. Another learned potential climbed from 32 copies of the lowest tops. DFT tried 2 of the lowest paths, and a lower one may exist. Moves between sites and conformers are taken to be faster than the step. One calculator jumped between all these structures, which is the likely cause of any warning on its trajectory's energy.", "known_errors": ["Against 15 barriers of small molecules on Ru, Rh, Ir and NiAl, derived from measurements (three are those of functionals that match molecular beams, one of them RPBE), the mean absolute error was 0.41 eV (46% of the mean size) in rev-vdW-DF2, 0.50 (55%) in r²SCAN+rVV10, 0.35 (39%) in optB88-vdW and 0.16 (18%) in RPBE. On average rev-vdW-DF2 put the 7 from the gas 0.56 eV (77%) too low, the 5 splittings on the surface 0.29 eV (31%) too low and the 3 recombinations 0.28 eV (22%) too high. In rev-vdW-DF2, 29 differences between them of over 0.2 eV (0.87 on average) were 58% off, and 86% had the right sign. So rev-vdW-DF2 missed our pass mark (0.2 eV and 25%, with differences under 50% off and 85% right in sign). RPBE met it. Trends between faces are barely tested. No measured case had a halogen, a precursor or a large ligand, or was on Mo or a silicide.", "In all 26 whole reactions that were checked against tabulated enthalpies (of metal halides, carbonyls and RuO₄), all four methods put the way from the gaseous precursor to the film too far uphill, by a mean 1.6 to 1.9 eV a molecule (47% to 57% of the mean size). Their spread doesn't show this error, and how it's shared among the steps is unknown.", "A random 162 steps were searched again on PET-MAD alone, about three times as hard and from another seed. In rev-vdW-DF2 its top was over 0.1 eV lower (about 14% of a typical barrier) in 24, and that much higher in 11. Only 10 of the lower ones were converged saddles that lead to the products, and those were at most 0.5 eV lower.", "As a test of the program alone, VASP made r²SCAN+rVV10 single points on the same structures for 1099 steps of smaller fragments without spin. Its barriers differed from our DFT code's by a mean 0.004 eV (0.6% of their mean size), and by at most 0.03."], "outcome": "The top is a saddle that was converged on DFT's forces, with a negative curvature along its mode. DFT relaxations from its two sides gave the structures before and after it. Those could stop at 0.05 eV/Å, so either may be a shelf and no true minimum.", "top_above_the_reactants_eV": {"rev-vdW-DF2": 0.52, "r²SCAN+rVV10": 0.61, "optB88-vdW": 0.58, "RPBE": 0.55, "range": "0.09 eV, 16% of their mean size (0.09 eV without RPBE)"}, "reaction_energy_eV": {"rev-vdW-DF2": -0.22, "r²SCAN+rVV10": -0.25, "optB88-vdW": -0.14, "RPBE": -0.39, "range": "0.25 eV, 100% of their mean size (0.11 eV without RPBE)", "signs": "agree"}, "rates": {"about": "By transition-state theory, at kT/h over the highest in free energy of the top and the two sides, with no tunnelling, diffusion or count of equivalent paths. Where two fragments meet, a constant is per site, and is to be multiplied by both coverages. The adsorbate's atoms vibrate harmonically on a rigid slab, with imaginary modes and those under 50 cm⁻¹ raised to that, which understates the entropy of what is loosely bound.", "°C": [200, 300, 400], "forward": {"rev-vdW-DF2_zero_point_change_to_the_top_eV": 0.0, "rev-vdW-DF2_prefactor_over_the_top_at_300_°C_per_s": "8.4e+11", "log10_rate_constant_per_s": {"rev-vdW-DF2": [6.4, 7.4, 8.0], "r²SCAN+rVV10": [5.5, 6.6, 7.4], "optB88-vdW": [5.8, 6.9, 7.6], "RPBE": [6.1, 7.2, 7.9], "range": [0.9, 0.8, 0.6], "range_without_RPBE": [0.9, 0.8, 0.6]}}, "backward": {"rev-vdW-DF2_zero_point_change_to_the_top_eV": -0.01, "rev-vdW-DF2_prefactor_over_the_top_at_300_°C_per_s": "8.6e+11", "log10_rate_constant_per_s": {"rev-vdW-DF2": [4.1, 5.5, 6.4], "r²SCAN+rVV10": [2.9, 4.5, 5.6], "optB88-vdW": [4.4, 5.7, 6.7], "RPBE": [2.1, 3.8, 5.0], "range": [2.3, 1.9, 1.7], "range_without_RPBE": [1.5, 1.2, 1.1]}}}, "in_rev-vdW-DF2": {"apart": {"Ti(N(CH3)2)2Cl2*": "Ti to 2 Si and 1 Ti; N to 1 Si (×2); Cl to 1 Si and 1 Ti", "Si*": "Si to 2 Si and 2 Ti", "Ti(N(CH3)2)2Cl*": "Ti to 4 Si and 2 Ti; N to 1 Si (×2)", "SiCl*": "Si to 4 Si and 2 Ti"}, "along_the_path": {"before": {"eV_against_the_top_on_the_structures_mesh": -0.07, "parting_Ti1–Cl20_Å": 2.29, "forming_Cl20–Si22_Å": 4.31, "bonded": "Ti to 3 Si and 1 Ti; N to 1 Si (×2); Si to 3 Si and 2 Ti"}, "top": {"eV_against_the_top_on_the_structures_mesh": 0.0, "parting_Ti1–Cl20_Å": 2.37, "forming_Cl20–Si22_Å": 2.78, "bonded": "Ti to 2 Si and 1 Ti; N to 1 Si (×2); Si to 4 Si and 2 Ti"}, "after": {"eV_against_the_top_on_the_structures_mesh": -0.79, "parting_Ti1–Cl20_Å": 4.56, "forming_Cl20–Si22_Å": 2.1, "bonded": "Ti to 3 Si and 1 Ti; N to 1 Si (×2); Si to 4 Si and 2 Ti"}}, "at_the_top": {"bonds_to_the_slab_Å": {"Ti1–Si(s)": [2.54, 2.9], "Ti1–Ti(s)": [3.33], "N6–Si(s)": [1.87], "N15–Si(s)": [1.86], "Si22–Si(s)": [2.52, 2.54, 2.65, 2.93], "Si22–Ti(s)": [2.63, 2.67]}, "own_bonds_Å": {"Ti1–N6": 2.17, "C2–N6": 1.48, "N6–C7": 1.49, "Ti1–N15": 2.34, "C11–N15": 1.49, "N15–C16": 1.49, "Ti1–Cl20": 2.37, "Ti1–Cl21": 2.31}, "bader_charge_e": -1.0, "bader_charges_e": {"Ti1": 1.64, "C2": 0.28, "N6": -1.38, "C7": 0.28, "C11": 0.26, "N15": -1.37, "C16": 0.27, "Cl20": -0.58, "Cl21": -0.59, "Si22": -0.08}, "work_function_eV": {"clean": 4.95, "with_it": 4.7}, "d_band_centre_of_the_bonded_atoms_when_clean_eV": 1.02, "largest_move_of_a_slab_atom_Å": 0.51, "wavenumbers_cm-1": "19i 57 75 98 100 107 130 142 160 170 179 185 190 203 219 223 254 260 262 269 272 287 292 297 307 360 401 454 500 523 868 870 996 997 1066 1067 1084 1089 1125 1130 1194 1195 1377 1380 1401 1405 1413 1417 1419 1431 1433 1435 1442 1447 2873 2891 2905 2918 2972 2977 2985 2991 3018 3020 3022 3045", "structure_Å": "Ti1 0.00 0.00 1.89; C2 2.30 -1.96 2.46; H3 1.56 -2.66 2.03; H4 2.20 -1.97 3.55; H5 3.31 -2.32 2.18; N6 2.09 -0.59 1.96; C7 2.98 0.32 2.73; H8 2.96 1.34 2.31; H9 4.02 -0.05 2.68; H10 2.65 0.36 3.78; C11 -3.06 -0.20 2.34; H12 -2.99 0.84 2.01; H13 -2.83 -0.25 3.42; H14 -4.09 -0.56 2.16; N15 -2.08 -1.04 1.60; C16 -2.19 -2.44 2.10; H17 -3.20 -2.84 1.88; H18 -2.03 -2.46 3.19; H19 -1.44 -3.08 1.61; Cl20 0.29 2.19 2.76; Cl21 -0.23 -0.77 4.05; Si22 0.70 3.87 0.58; Ti(s) 0.08 -0.69 -1.37; Si(s) 2.29 -0.30 0.12; Si(s) -0.88 1.47 0.01; Si(s) -2.24 -0.94 -0.25; Si(s) 1.13 4.55 -1.95; Ti(s) 1.67 2.01 -1.07; Ti(s) -1.34 3.92 -1.08; Si(s) 3.00 4.28 -0.35; Si(s) 0.07 6.14 -0.36"}}, "notes": ["Whatever has over nine atoms other than H is in a wider cell than the rest. Each energy is taken against its own cell's clean slab."], "run_times": ["a search for a fragment's poses with the learned potential PET-MAD (147 atoms): 2,726 s on 16 vCPUs (AMD EPYC).", "a search for a step's saddles with the learned potential PET-MAD (148 atoms): 2,146 s on 16 vCPUs (AMD EPYC).", "rev-vdW-DF2 search for a saddle and its ends in our DFT code, with the learned potential PET-MAD choosing the steps (148 atoms): 1,455 s on 16 vCPUs (AMD EPYC).", "rev-vdW-DF2 relaxation of a slab in our DFT code (126 atoms): 64 s on 16 vCPUs (AMD EPYC).", "rev-vdW-DF2 single point on a slab in our DFT code, with a search for lower electronic states, 3 runs (126 to 148 atoms): 89 to 423 s each on 16 vCPUs (AMD EPYC, Intel Xeon).", "r²SCAN+rVV10 single point on a slab in our DFT code, with a search for lower electronic states, 2 runs (126 to 148 atoms): 260 to 286 s each on 16 vCPUs (Intel Xeon).", "optB88-vdW single point on a slab in our DFT code, with a search for lower electronic states, 2 runs (126 to 148 atoms): 57 to 68 s each on 16 vCPUs (AMD EPYC, Intel Xeon).", "RPBE single point on a slab in our DFT code, with a search for lower electronic states, 2 runs (126 to 148 atoms): 60 to 118 s each on 16 vCPUs (AMD EPYC, Intel Xeon).", "searches for saddles and their ends with a learned potential, and not DFT (148 atoms): 34 s on one shared H100.", "rev-vdW-DF2 force constants of an adsorbate by finite differences in our DFT code, 4 runs (148 atoms): 799 to 1,565 s each on 16 vCPUs (AMD EPYC)."]}